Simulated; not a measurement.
{"material": "amorphous Ca₀.₆Al₀.₄O₁.₂ on GaN", "family": "amorphous insulators on GaN and silicon carbide", "design": {"channel": "GaN", "host": "Ca", "guest": "Al", "share": 0.4, "nitrogen": 0}, "what": "band alignment of amorphous Ca₀.₆Al₀.₄O₁.₂ on GaN(0001)", "method": "The line-up is the mean of 10 stacks in r²SCAN, and the insulator's edges are the median of 6 vibrating cells in dielectric-dependent PBE0. All were quenched with the learned potential PET-MAD. The channel's edges are HSE06's, with spin–orbit coupling. The code is our DFT code, but for the channel's lattice and spin–orbit shift and the permittivity, which are VASP's. The interfaces are abrupt, with no interlayer. A stack has a gap if r²SCAN gives it over 0.3 eV at its one k-point. The others are averaged in, and the barriers are unsound if they are the majority. VASP is version 6.6.1, in our patched build r9 for the channel, and our patched build r10 for the permittivity. Stacks and cells of the glass are tested by their structures, with limits of our own, and those that fail are left out of the means. A stack fails if no chain of bonds leads through its insulator, if it holds a molecule of N₂, or if it partly crystallised. A cell of the glass fails for either of the last two reasons, and also counts as partly crystallised if neighbouring cations' bond-order vectors q₆ overlap by over 0.5 on average. One with a bond between two anions is also run in r²SCAN on 2×2×2 k-points, and fails unless it has a gap of at least 0.5 eV there. Any that fail several tests are counted under only one. The method's own check against measurements was made without these tests. PET-MAD gives forces in two ways, as the gradient of its energy and by a quicker direct prediction, which needn't agree with it. The glass alone was quenched with the gradient. The stacks, and the glasses in the method's own check against measurements, were quenched with the direct forces. On average, the middles of the stacks' films are 85% as dense as the glass. The optical permittivity is from r²SCAN in VASP.", "check_against_measurements": {"summary": "Barriers for holes were compared with 18 photoemission values from three groups, mostly of simple oxides on GaN. A change of insulator within one group's values was 0.63 eV off, against 1.03 eV for predicting no change, but among the metal oxides alone it was hardly better than predicting no change. Barriers for electrons failed the same check (1.6 eV off, no better than no change), and oxynitrides, the interface's own dipole and the other properties are unchecked.", "properties": {"barrier for holes": {"bar": "missed, with an error in a change of 0.63 eV, where 0.5 was allowed and predicting no change gives 1.03", "least_change_taken_as_resolved": "0.65 eV"}}, "failed": {"barrier for electrons": "an error in a change of 1.63 eV, against a bar of 0.50 and 1.60 for predicting no change"}}, "known_limit": "Against 12 measured cases on GaN and SiC, ten of this method's conduction edges were within about 0.8 eV, as often high as low. MgO's was about 3 eV too low, and that of an oxide of Al and Ti 1.5 eV too high. So a change in the barrier for electrons between insulators was no better than predicting none.", "caveats": ["By our own rule, a cell is partly crystallised if its cations' strongest Bragg peak is over half a perfect crystal's. Glassy ones have 0.15 to 0.4 of it, and some lie between.", "The hybrid's gaps of these glasses can miss those of real films by about 2 eV either way. Silica's is 9.9 eV against a measured 8.9 (Afanas'ev and Stesmans, 2000), and MgO's barriers on GaN are 2.3 eV for holes and 0.1 for electrons, against a measured 1.2 and 2.8 (Supardan and colleagues, 2019)."], "percent_of_stacks_with_a_gap": 100.0, "channel_gap_ev": 3.154, "values": {"electron_barrier_ev": 1.655, "hole_barrier_ev": 1.301, "insulator_gap_ev": 6.11, "density_g_cm3": 2.851, "optical_permittivity": 2.908}, "standard_errors_of_sampling": {"electron_barrier_ev": 0.159, "hole_barrier_ev": 0.167, "insulator_gap_ev": 0.074, "density_g_cm3": 0.015, "optical_permittivity": 0.015}, "tests_of_the_structures": {"stacks": {"calculated": 10, "passed": 10}, "cells_of_the_glass": {"calculated": 6, "passed": 6}}, "definitions": "The barrier for holes is the channel's valence edge less the insulator's, and that for electrons is the insulator's conduction edge less the channel's. By our own rule, the glass's valence edge passes over one filled level for every 20 anions, which in oxides usually puts it 0.2 to 0.7 eV under the highest, and with nitrogen can put it further. Its conduction edge passes over up to as many empty levels that are spread over fewer than ten atoms.", "run_times": ["r²SCAN and HSE06 on the channel's crystal in our DFT code (4 atoms): 11 s on 16 vCPUs (Intel Xeon).", "melt and quench of the insulator on the channel with PET-MAD, 10 runs (298 atoms): 1,036 to 2,084 s each on 16 vCPUs (AMD EPYC, Intel Xeon).", "r²SCAN relaxation of the stack in our DFT code, 10 runs (388 atoms): 437 to 1,023 s each on 16 vCPUs (Intel Xeon).", "melt, quench and vibrations of the glass with PET-MAD, on its energy's gradient, 6 runs (121 atoms): 2,101 to 5,324 s each on 4 vCPUs (AMD EPYC, Intel Xeon).", "r²SCAN relaxation of the glass in our DFT code, 6 runs (121 atoms): 118 to 195 s each on 16 vCPUs (AMD EPYC, Intel Xeon).", "levels of the glass in our DFT code, once with HSE06 and twice with dielectric-dependent PBE0, 6 runs (121 atoms): 244 to 466 s each on 16 vCPUs (AMD EPYC, Intel Xeon)."]}